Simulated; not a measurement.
{"formula": "Sr2BiFeO6", "space_group": "P2_1/c", "property": "refractive index and optical absorption", "method": {"name": "r²SCAN+U by independent particles, moved to HSE06's gap, without excitons, local fields, phonons or spin–orbit coupling", "program": "dft", "known_error": "We have no test on magnets, and in our tests on 54 other crystals with direct gaps over 1.2 eV, it missed the refractive index measured below the gap by 3% on average."}, "notes": ["In a magnet one shift for all transitions is crude, and those within an ion's own shell, which colour many such crystals, are missing. If p, d or f levels of Bi form a band edge, spin–orbit coupling mixes them, which can brighten a weak or forbidden transition, though not one that parity forbids, and can shrink the spread between polarisations.", "The onsets share the error of HSE06's gap. In our tests on 44 magnetic insulators of 3d metals, HSE06 missed the measured gap, mostly an edge of absorption, by 0.7 eV on average, and was usually too wide.", "The remaining notes are on the crystal's structure and ground state.", "In our tests on oxides, the gap in r²SCAN with a U missed measured ones by 0.5 eV on average, and was about as often too wide as too narrow.", "r²SCAN+U can choose the wrong magnetic order, or give one to a crystal that really has none."], "caution": "Some of these results are doubtful; see the notes after them.", "structure": {"cell": {"a": 5.726, "b": 5.735, "c": 9.886, "beta": 125.24}, "sites": [["Sr", "4e", 0.2567, 0.0287, 0.7507], ["Bi", "2a", 0, 0, 0], ["Fe", "2d", 0.5, 0, 0.5], ["O", "4e", 0.1898, 0.013, 0.2559], ["O", "4e", 0.2571, 0.7122, 0.0349], ["O", "4e", 0.3237, 0.2223, 0.0354]], "relaxed_in": "r²SCAN+U (U = 2.5 eV on Fe)", "starting_structure": "a calculated one from the Alexandria database"}, "values": {"refractive_index_at_long_wavelengths": 2.29, "electronic_permittivity": 5.26, "refractive_index_at_589_nm": 2.52, "refractive_index_at_589_nm_by_polarisation": {"at 6° from a": 2.48, "along b": 2.49, "nearly perpendicular to the ab plane": 2.6}, "birefringence_at_long_wavelengths": 0.052, "birefringence_at_589_nm": 0.112, "abbe_number": null, "onset_of_direct_absorption_at_1_per_μm_eV": 2.46, "onset_above_band_gap_eV": 0.52, "onset_of_direct_absorption_at_10_per_μm_eV": 3.01, "direct_absorption_at_589_nm_per_μm": 0.072, "efficiency_of_an_ideal_solar_cell_0.5_μm_thick_by_direct_absorption_percent": 11.6}, "ground_state": {"method": "r²SCAN+U", "program": "dft", "energy_above_hull_meV_per_atom": 0, "magnetic_order": "antiferromagnetic"}, "notes_on_the_results": {"notes": ["Every transition is moved up by 0.69 eV, which makes the least direct gap 1.95 eV, as in HSE06. That is also its band gap, to within 0.02 eV.", "The transition across r²SCAN+U's least direct gap, at Γ, is forbidden or nearly so: its Kane energy 2|p|²/m is under 0.01 eV. The first transition at that point whose mean Kane energy is 1 eV or more lies 1.15 eV higher.", "Direct absorption that is under 1 per μm, but can still matter in a thick piece, begins at the least direct gap of 1.95 eV.", "Some polarisation reaches 1 per μm at 2.45 eV, and at 2.64 eV all of them do, a spread of 0.19 eV. The first polarisation lies nearly perpendicular to the ab plane and the last at 6° from a, 88° apart.", "Up to 9 eV, the mean ε₂, smoothed, has a peak of 6.1 at 3.5 eV.", "Light of 589 nm lies above the direct gap, so the index there is the real part of a complex one, which we haven't tested and which can change fast with the wavelength. The mean index rises by 0.2948 from 656 to 486 nm, for an Abbe number of 5.2, which doesn't count, since the crystal absorbs at or near those wavelengths.", "Sunlight (AM1.5G) offers 16.0 mA/cm² above the band gap of 1.94 eV, of which a film 500 nm thick on a mirror, with no reflection at its front, absorbs 7.8. With only the radiative loss of a perfect absorber with that gap, a film's efficiency would be 11.6%."]}, "run_times": {"this_property": ["HSE06 single point with band energies (20 atoms, 36 k-points, bands at 4 k-points, spin-polarised): 48 s on 16 vCPUs (AMD EPYC).", "r²SCAN+U single point with independent-particle optics, 2 runs (20 atoms, 150 k-points, spin-polarised): 69 s (1 k-point for the optics, 56 empty bands) and 23 min (89 empty bands) on 16 vCPUs (AMD EPYC).", "Together these used 6.6 vCPU-hours."]}}